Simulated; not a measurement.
{"formula": "BaIr3Si7", "space_group": "R-3c", "property": "orbital make-up of the electronic states", "method": {"name": "r²SCAN, with Löwdin's projections of the states", "program": "our DFT code", "known_error": "In our tests on 61 crystals, our DFT code and VASP agreed within 0.05 eV on a centre and 1 point on a share nine times in ten, but another choice of orbitals often changes a share by 10 to 60% of itself, and typically moves a centre by 0.1 eV, or by 0.3 for an early metal's d and 0.7 for a metal's p."}, "notes": ["Our DFT code projects the states on free atoms' orbitals, made orthogonal by Löwdin's method, and our own script averages over energy, so counts and shares are approximate.", "A shell's centre is the mean energy of the middle 80% of its filled states, over all its element's atoms, and its marks are the means around their 10% and 90% points. Its count includes its share of the bonds, so a formally empty shell has one too.", "Energies are from the Fermi level, and states are counted down to −12 eV, or −17 for Ba 5p and Si 3p. A shell may have gaps between its marks, so its centre is a mean and needn't be a level. Weight in a distant band can pull a mark far out, and the centre too.", "Densities of states are of both spins, and are converged to about 5%, except beside narrow peaks and in dips. Those at the Fermi level are averaged over about 0.1 eV, so beside a steep edge they take in its tail.", "The rest of the states lies in shells that aren't named, such as most elements' outer s, or in no orbital, as between the atoms. Most metals' empty p shells aren't projected on, so their neighbours' counts and shares take in part of that weight.", "The empty d shell of Ba is projected on for the shares, and not for the counts.", "The d shell of Ba is wide enough to take in part of the neighbours' states, so its weight at the Fermi level can be too high.", "These states are calculated without spin–orbit coupling, which would split Ba 5p and Ir 5d."], "structure": {"cell": {"a": 7.753, "c": 20.472}, "sites": [["Ba", "6b", 0, 0, 0], ["Ir", "18e", 0.316, 0, 0.25], ["Si", "6a", 0, 0, 0.25], ["Si", "36f", 0.0109, 0.1972, 0.1388]], "relaxed_in": "r²SCAN", "starting_structure": "a calculated one from the Alexandria database"}, "values": {"filled_shells": {"Ba 5p": {"electrons_per_atom": 5.9, "centre_eV": -12.37, "lower_mark_eV": -13.4, "upper_mark_eV": -7.6}, "Ir 5d": {"electrons_per_atom": 8.1, "centre_eV": -3.48, "lower_mark_eV": -6.3, "upper_mark_eV": -1.6}, "Si 3p": {"electrons_per_atom": 2.7, "centre_eV": -4.43, "lower_mark_eV": -10.0, "upper_mark_eV": -1.0}}, "states_at_the_fermi_level_per_eV_per_atom": 0.28, "mean_states_per_eV_per_atom_in_ranges_from_the_fermi_level": {"−1.5 to 0 eV": 0.4, "−0.3 to 0 eV": 0.29, "0 to 0.3 eV": 0.19, "0 to 1.5 eV": 0.15}, "shares_at_the_fermi_level_percent": {"Si 3p": 50, "Ir 5d": 26, "Ba 5d": 7, "the rest": 17}, "states_at_the_fermi_level_per_eV_per_atom_of_its_element": {"Ba 5d": 0.22, "Ir 5d": 0.27, "Si 3p": 0.22}}, "ground_state": {"method": "r²SCAN", "program": "our DFT code", "energy_above_hull_meV_per_atom": 121, "magnetic_order": "none"}, "notes_on_the_results": {"notes": ["Within 1.5 eV of the Fermi level the density of states, per eV and atom and averaged over about 0.1 eV, is highest (0.63) at −1.45 eV. Unaveraged, it is under 0.002, as in a gap or a very light band, from about +0.68 to +0.93 eV."]}, "run_times": {"this_property": ["Our DFT code, r²SCAN single point with density of states, 2 runs (22 atoms, 6×6×6 k-mesh, 11×11×11 k-mesh for the density of states): 81 to 97 s each on 16 vCPUs (Intel Xeon).", "Of these, the runs added for the analysis of the shells (methods run: r²SCAN) used 22 vCPU-minutes.", "Of these, the runs added for the analysis of the Fermi level (methods run: r²SCAN) used 26 vCPU-minutes.", "A calculation may also rest on runs that weren't added for it."]}}